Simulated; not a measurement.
{"property": "formation energy and charge levels of a defect in a 2D semiconductor or insulator", "host": "monolayer PtS₂ (1T)", "formula": "PtS2", "defect": "Se on a site of S", "symbol": "Se_S", "series": ["Atoms on a site of S, in monolayer PtS₂, with what is put in changing", "Monolayers with Se on the site of an anion, with the host changing"], "method": "Plane-wave PAW DFT in our DFT code, on a free-standing monolayer that repeats only in its plane, with no symmetry and no vibrations. r²SCAN+rVV10 made 58 rough relaxations in a cell of 36 sites at one k-point, from different sites, remade bonds, random moves and net spins, and from the lowest neutral shapes among 120 relaxations in the learned potential PET-MAD and in another. r²SCAN+rVV10 relaxed the lowest few at each charge in the main cell of 75 sites at Γ, and HSE06, which has no dispersion here, relaxed the lowest few of those, and each charge's shape at the next. r²SCAN+rVV10 also tried HSE06's lowest. rev-vdW-DF2 relaxed only r²SCAN+rVV10's lowest, or failing that HSE06's. Each of these three functionals has its own lattice, which is held. Forces were brought under 0.025 eV/Å. The charges from −2 to +2 were tried. The screened hybrid is a single point on HSE06's structure. It is r²SCAN with a share of exact exchange that follows the sheet's calculated screening, from 7% at short range to 100% at long range. Spin–orbit coupling is only in the values that name it, which are single points with any moment along the normal. Each listed charge's lowest state in the main cell was tested by our DFT code's search for lower electronic states. A charged cell is corrected to a lone defect by our own form of the dielectric-slab correction (after Komsa and others, Phys. Rev. X 4, 031044), with r²SCAN+rVV10's static polarisabilities and the far atoms' potentials.", "lab_check_and_known_error": "This kind missed its lab check for levels, sites and ionisation energies, and passed it for the type of doping. The levels were measured by tunnelling in Mo and W dichalcogenides on substrates, while these sheets are free, and are themselves uncertain by 0.1 to 0.35 eV. With spin–orbit shifts added, HSE06's one-electron levels missed 21 measured depths by 0.30 eV on average (14% of the gap, against a mark of 10%), mostly by being shallower, and ordered 87% of clearly different pairs rightly. Its charge transition levels missed 12 by 0.29 eV (15%), the screened hybrid's by 0.27 (14%), and both ordered only 55% rightly. HSE06 had the measured type of doping in 24 of 26 cases, and the site, shape or spin in 10 of 14, some of them measured on thicker crystals, and two hosts' ionisation energies missed by 3% on average. Before doubtful measurements were set aside those were 25 of 29, 10 of 15 and, for three hosts, 6%. No formation energy was checked against a measurement. In r²SCAN+rVV10, and mostly in Mo and W dichalcogenides, a cell about twice as large moved formation energies and levels by 0.02 eV on average (under 1% of the mean energy or gap), though a shallow carrier's can move by 0.2. In that functional VASP repeated 49 formation energies to 0.02 eV on average (0.7% of their mean size), and 99 levels to under 0.01 eV (0.3% of the gap). In 59 cases from across this kind, a search with three times the starts found an HSE06 state that was over 0.1 eV lower (4% of a typical gap) at 10 of 195 charges, by up to 0.85 eV, though at none in a Mo or W dichalcogenide.", "definitions": "A defect counts as named while its guests stay near their sites and no other atom leaves its own by most of a bond. Other defects of the same atoms, such as swaps, weren't searched in full. Charge transition levels are thermodynamic, between the lowest shapes and spins found at each charge, and include the weakly screened energy of charging a sheet in vacuum. Of the band gaps, only the screened hybrid's and G₀W₀'s have that energy too, so a level just beyond another method's edge (a negative depth) can be inside a free sheet's gap. The screened hybrid's depths can be a few tenths of an eV too large, as its gap is mostly wider than G₀W₀'s and lacks spin–orbit coupling. A substrate or a dielectric would narrow the gap, and make donors and acceptors shallower. A carrier spreads over the cell if its mean weight on the outer half of the atoms is over 60% of that on all. A charge that is only such a carrier isn't counted, and a method that doesn't hold a charge has no value for its levels. A defect that is positive at mid-gap acts as a donor, and one that is negative as an acceptor, while a neutral one may still be a deep trap. There two charges are given where a level lies within 0.1 eV, and a neutral defect's spread carrier counts as given up. The screening length is 2π times the in-plane polarisability. One-electron levels are Kohn–Sham eigenvalues above that method's valence band, aligned by the far atoms with no charge correction. They're among the ten bands on either side of the last filled one, less those that spread over the cell. Without spin or spin–orbit coupling each holds two electrons. HSE06's solid reservoirs have r²SCAN+rVV10's cells, which are scaled to its own minimum unless they hold layers, chains or molecules. In a limit that is rich in one of the host's elements, the monolayer sets the other's, and no further compound is considered. A method in which the monolayer is unstable against its elements has no such limits. Heights count from the bent sheet, and nearest atoms are in Å from the defect's middle, with z along the normal. Moments are Hirshfeld's. A small v is a vacancy.", "notes": ["HSE06 suits metals poorly, so its formation energies that rest on metallic Pt are less sure, though the levels don't rest on that. In HSE06, r²SCAN+rVV10 and rev-vdW-DF2 that metal has a cohesion of about 4.9, 6.1 and 5.9 eV an atom.", "In HSE06 the level to the charge +2 lies well inside the valence band, and isn't listed.", "In HSE06 the level to the charge -2 lies well inside the conduction band, and isn't listed.", "In the screened hybrid the charge +1 is stable over less than 0.15 eV, which is within the method's error.", "In the screened hybrid the charge -1 isn't listed as stable, since it's the lowest only at Fermi levels where the perfect sheet itself traps carriers, or within 0.05 eV of those."], "host_values": {"lattice_constants_Å": {"HSE06": [3.525], "r²SCAN+rVV10": [3.524], "rev-vdW-DF2": [3.551]}, "bonds_in_HSE06_Å": {"Pt–S": [2.38]}, "band_gap_eV": {"HSE06": 2.69, "screened hybrid": 3.16, "r²SCAN+rVV10": 2.06, "rev-vdW-DF2": 1.76, "r²SCAN+rVV10 with spin–orbit coupling": 2.02, "G₀W₀ from r²SCAN, on HSE06's structure": 3.03}, "valence_band_from_the_vacuum_eV": {"HSE06": -7.02, "screened hybrid": -7.26, "r²SCAN+rVV10": -6.68, "rev-vdW-DF2": -6.56, "r²SCAN+rVV10 with spin–orbit coupling": -6.6}, "static_screening_length_in_r²SCAN+rVV10_Å": 37.1, "carriers_trapped_by_the_perfect_sheet": {"about": "In the same cells and methods, the sheet with no defect was searched for a pair of holes or of electrons that traps itself, from joined atoms and broken bonds, and in HSE06 for a single carrier, from a few distortions. A positive depth means that they are lower trapped than in the band, and a negative one that the state is metastable. No barrier to trapping was calculated, and none of this was checked against a measurement.", "states": [{"carriers": "an electron", "structure_in_HSE06": "No bond is made or broken. The largest moment is 0.37 μB, on Pt.", "transition": "(0/-1)", "below_the_conduction_band_eV": {"HSE06": -0.29, "screened hybrid": 0.0}}, {"carriers": "a hole", "structure_in_HSE06": "No bond is made or broken. The largest moment is 0.27 μB, on S.", "transition": "(+1/0)", "above_the_valence_band_eV": {"HSE06": -0.38}}]}, "formation_energy_eV_per_formula_unit": {"HSE06": -1.43, "r²SCAN+rVV10": -1.1, "rev-vdW-DF2": -0.99}}, "formation_energy_when_neutral_eV": {"from solid Se (P3_121) and α-S": {"HSE06": -0.01, "r²SCAN+rVV10": 0.06, "rev-vdW-DF2": 0.1}, "on the two limits": "They are lower bounds, since a guest's own compounds with the host's elements may form first, which can raise them by several eV.", "Pt-rich, with Se from solid Se (P3_121)": {"HSE06": -0.73, "r²SCAN+rVV10": -0.49, "rev-vdW-DF2": -0.4}, "S-rich, with Se from solid Se (P3_121)": {"HSE06": -0.01, "r²SCAN+rVV10": 0.06, "rev-vdW-DF2": 0.1}}, "charge_with_the_Fermi_level_at_mid_gap": {"HSE06": "0", "screened hybrid": "0", "r²SCAN+rVV10": "0", "rev-vdW-DF2": "0"}, "charges_stable_within_the_gap": {"HSE06": [0], "screened hybrid": [1, 0]}, "charge_transition_levels": [{"transition": "(+1/0)", "from_the_vacuum_eV": {"HSE06": -7.34, "screened hybrid": -7.24}, "above_the_valence_band_eV": {"HSE06": -0.32, "screened hybrid": 0.03}, "below_the_conduction_band_eV": {"HSE06": 3.01, "screened hybrid": 3.13}, "notes_on_the_results": {"caution": ["In HSE06 the perfect sheet's own level for trapped holes is deeper than this one or within 0.2 eV of it, so in this step the defect holds them little better, if at all."]}}, {"transition": "(0/-1)", "from_the_vacuum_eV": {"HSE06": -4.08, "screened hybrid": -4.16}, "above_the_valence_band_eV": {"HSE06": 2.94, "screened hybrid": 3.11}, "below_the_conduction_band_eV": {"HSE06": -0.25, "screened hybrid": 0.05}, "notes_on_the_results": {"caution": ["In HSE06 and the screened hybrid the perfect sheet's own level for trapped electrons is deeper than this one or within 0.2 eV of it, so in this step the defect holds them little better, if at all."]}}], "agreement_of_the_methods": "HSE06, r²SCAN+rVV10 and rev-vdW-DF2 all put the formation energy from the elements within 0.15 eV of zero. HSE06, screened hybrid, r²SCAN+rVV10 and rev-vdW-DF2 agree on its charge at mid-gap. From the vacuum, the 2 functionals' (+1/0) levels span 0.10 eV, or 4% of HSE06's gap. From the vacuum, the 2 functionals' (0/-1) levels span 0.08 eV, or 3% of HSE06's gap.", "states": [{"charge": 1, "method": "HSE06", "net_spin_μB": 1, "structure": "One Se lies 0.20 Å outwards from a site of S, with 3 Pt at 2.48 (×2) and 2.50 Å.", "largest_moments_μB": ["S 0.18", "Se 0.16"], "Bader_charges_e": ["Se +0.03"], "one_electron_levels_in_the_gap_eV": {"HSE06": ["2.58: up, empty, 49% on S, 40% on Pt, 11% on Se", "0.20: down, empty, 64% on S, 22% on Pt, 14% on Se"]}, "charge_correction_eV": 0.79, "nearest_atoms": ["Se 0.00 0.00 1.45", "Pt 1.76 1.01 -0.01", "Pt 0.02 -2.05 0.05", "Pt -1.77 1.05 0.06", "S -1.73 -1.00 -1.15", "S -0.01 2.03 -1.21", "S 1.76 -1.03 -1.21", "S 1.76 3.05 1.22", "S 3.53 0.00 1.22", "S -1.74 -3.07 1.28", "S -3.53 0.02 1.29", "S 1.80 -3.08 1.24", "S -1.77 3.10 1.24"]}, {"charge": 0, "method": "HSE06", "net_spin_μB": 0, "structure": "One Se lies 0.16 Å outwards from a site of S, with 3 Pt at 2.48 Å.", "Bader_charges_e": ["Se -0.03"], "one_electron_levels_in_the_gap_eV": {"HSE06": [], "r²SCAN+rVV10 with spin–orbit coupling": ["0.01 (×2): filled"]}, "nearest_atoms": ["Se 0.00 0.00 1.43", "Pt 0.00 -2.06 0.05", "Pt -1.79 1.03 0.05", "Pt 1.79 1.03 0.05", "S 1.75 -1.01 -1.16", "S 0.00 2.02 -1.16", "S -1.75 -1.01 -1.16", "S -1.78 3.08 1.25", "S 1.77 -3.08 1.25", "S 3.55 0.00 1.25", "S 1.78 3.08 1.25", "S -1.77 -3.08 1.25", "S -3.55 0.00 1.25"]}, {"charge": -1, "method": "HSE06", "net_spin_μB": 1, "structure": "One Se lies 0.27 Å outwards and 0.17 Å sideways from a site of S, with 3 Pt at 2.47 (×2) and 2.68 Å.", "largest_moments_μB": ["Pt 0.35", "Se 0.19", "S 0.17"], "Bader_charges_e": ["Se -0.11"], "one_electron_levels_in_the_gap_eV": {"HSE06": ["0.03 (×3): up, filled, 74% on S, 21% on Pt", "0.20: up, filled, 62% on S, 20% on Pt, 18% on Se", "2.01: up, filled, 43% on S, 36% on Pt, 21% on Se", "0.00: down, filled, 68% on S, 26% on Pt, 5% on Se", "0.04 (×2): down, filled, 76% on S, 20% on Pt", "0.07: down, filled, 65% on S, 26% on Pt, 8% on Se", "0.45: down, filled, 57% on S, 23% on Se, 20% on Pt"]}, "charge_correction_eV": 0.79, "nearest_atoms": ["Se 0.00 0.00 1.55", "Pt -1.92 1.11 0.04", "Pt -0.13 -1.98 0.08", "Pt 1.65 1.11 0.08", "S -0.12 2.09 -1.14", "S -1.87 -0.94 -1.14", "S 1.61 -0.93 -1.13", "S 1.64 -3.00 1.28", "S 3.42 0.08 1.28", "S 1.63 3.16 1.26", "S -1.92 -2.99 1.26", "S -1.95 3.16 1.22", "S -3.71 0.11 1.22"]}], "run_times": ["r²SCAN+rVV10 single point in our DFT code (36 atoms): 13 s on 4 vCPUs (AMD EPYC).", "r²SCAN+rVV10 rough relaxations of the search, up to eight in turn, in our DFT code, 14 runs (36 atoms): 25 to 582 s each on 4 vCPUs (AMD EPYC, Intel Xeon).", "relaxations with a learned potential, and not DFT (36 atoms): 7 s on one shared H100.", "relaxations with the learned potential PET-MAD, and not DFT (36 atoms): 73 s on 16 vCPUs (AMD EPYC).", "r²SCAN+rVV10 single point in our DFT code, 4 runs (75 atoms): 23 to 72 s each on 16 vCPUs (AMD EPYC, Intel Xeon).", "r²SCAN+rVV10 relaxation in our DFT code, 8 runs (75 atoms): 65 to 192 s each on 16 vCPUs (AMD EPYC, AMD EPYC 9755, Intel Xeon).", "HSE06 single point in our DFT code (75 atoms): 12 s on one H200.", "HSE06 relaxation in our DFT code, 6 runs (75 atoms): 9 to 17 s each on one H200.", "HSE06 relaxation in our DFT code, 5 runs (75 atoms): 148 to 440 s each on 16 vCPUs (AMD EPYC, Intel Xeon).", "HSE06 search for a lower electronic state in our DFT code, 2 runs (75 atoms): 1,995 to 2,872 s each on 16 vCPUs (Intel Xeon).", "r²SCAN+rVV10 search for a lower electronic state in our DFT code, 2 runs (75 atoms): 116 to 240 s each on 16 vCPUs (AMD EPYC, Intel Xeon).", "screened hybrid single point in our DFT code (75 atoms): 20 s on one H200.", "screened hybrid single point with a search for a lower electronic state in our DFT code, 2 runs (75 atoms): 889 to 894 s each on 32 vCPUs (AMD EPYC, Intel Xeon).", "rev-vdW-DF2 single point in our DFT code (75 atoms): 12 s on 16 vCPUs (AMD EPYC).", "rev-vdW-DF2 relaxation with a search for a lower electronic state in our DFT code, 5 runs (75 atoms): 85 to 195 s each on 16 vCPUs (Intel Xeon).", "r²SCAN+rVV10 spin–orbit single point in our DFT code (75 atoms): 12 s on one H200.", "r²SCAN+rVV10 spin–orbit single point with a search for a lower electronic state in our DFT code (75 atoms): 101 s on 32 vCPUs (Intel Xeon).", "HSE06 search for a lower electronic state in our DFT code, 3 runs (75 atoms): 19 to 23 s each on one H200.", "screened hybrid single point with a search for a lower electronic state in our DFT code, 3 runs (75 atoms): 27 to 62 s each on one H200.", "r²SCAN+rVV10 spin–orbit single point with a search for a lower electronic state in our DFT code (75 atoms): 13 s on one H200."]}